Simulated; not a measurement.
{"formula": "Rb4Pa3NpS12", "space_group": "Im-3m", "property": "relaxed structure and formation energy", "method": {"name": "r²SCAN+rVV10", "program": "dft", "known_error": "On compounds of Pa to Cm in our tests, with or without rVV10, it missed over 50 measured formation enthalpies by 0.07 to 0.08 eV per atom and 147 volumes by 2.2% on average."}, "notes": ["A learned potential took the relaxation's first steps, and DFT finished it. No distortion of lower symmetry was looked for, except any that an order of spins or orbitals brings, so the crystal may be unstable against one.", "The values with spin–orbit coupling rest on a further run, with no atom moved and the spins started along c. All the others leave it out. With Pa to Cm we haven't tested the coupling's effect on the formation energy against measurement, and it can differ much between functionals and between programs.", "The hull is built from a list of measured and predicted phases of these elements, in the same method. Most of those were relaxed by a learned potential and then loosely by DFT, which in a few left the potential's cell as it was.", "In our tests the cohesive energies of Th to Cm missed by up to 1 eV per atom.", "A label such as S1 counts that element's sites, in the structure's order.", "The formation energy is relative to bcc Rb, tetragonal Pa, α-Np and orthorhombic S₈.", "Our list of phases has no other structure of this formula, so none was compared.", "Few compounds of Pa have been made, so a missing competing phase is likelier than usual.", "A partly filled 5f shell has several states in r²SCAN, and a calculation can end in one that is up to 0.1 eV per atom above the lowest, with another gap and another ranking of the magnetic orders.", "The moments on neptunium are the spins alone, without the orbital moment, which opposes the spin and is usually as large or larger. The real moments on neptunium, and their order, may be quite different, or they may vanish.", "Protactinium and neptunium have no stable isotopes, so this crystal is radioactive.", "Whether the band gap is direct is left open, since the calculated cell, of 40 atoms, is nearly 8 copies of a smaller one, whose bands it folds together. r²SCAN puts the filled 5f levels of neptunium too high and the empty ones too low, so the real gap may be much wider than r²SCAN's.", "Its band edges weren't searched for again with spin–orbit coupling, so its gap with that may be too wide. Its two gaps alone don't show whether spin–orbit coupling has inverted the bands.", "With spin–orbit coupling a gap in r²SCAN+rVV10 is usually too narrow, unless the bands are inverted, so it needn't be nearer the real one than the gap without.", "r²SCAN+rVV10 can choose the wrong magnetic order, or give one to a crystal that really has none."], "caution": "Some of these results are doubtful; see the notes after them.", "values": {"formation_energy_eV_per_atom": -1.726, "energy_above_hull_meV_per_atom": 33, "cohesive_energy_eV_per_atom": 5.01, "band_gap_eV": 0.39, "density_g_per_cm3": 4.83, "volume_Å3_per_atom": 28.51, "magnetic_order": "ferrimagnetic", "kind_of_order_is_decided_in_this_method": false, "net_moment_μB_per_formula_unit": 1.0, "formation_energy_with_spin_orbit_eV_per_atom": -1.737, "band_gap_with_spin_orbit_eV": 0.27, "dimensions_of_bonding": 3, "is_polar": false, "nearest_neighbours_Å": {"Np–S": 2.6, "Pa–S": 2.61, "Rb–S": 3.69}, "neighbours": {"Rb": "12 S at 3.69 Å [RbS₁₂ cuboctahedron]", "Pa": "6 S (4 at 2.61 and 2 at 2.62 Å) [PaS₆ octahedron]", "Np": "6 S at 2.60 Å [NpS₆ octahedron]", "S1": "2 Pa at 2.61 Å (180° apart) and 4 Rb at 3.69 Å", "S2": "1 Np at 2.60 Å, 1 Pa at 2.62 Å and 4 Rb at 3.69 Å"}, "lowest_mixture_of_other_formulas": [{"formula": "RbPaS3", "space_group": "Pm-3m", "share_of_atoms": 0.673, "formation_energy_eV_per_atom": -1.804, "structure_is_from": "OQMD"}, {"formula": "RbNp2S6", "space_group": "Immm", "share_of_atoms": 0.173, "formation_energy_eV_per_atom": -1.56, "structure_is_from": "OQMD"}, {"formula": "Rb3PaS4", "space_group": "P2/c", "share_of_atoms": 0.123, "formation_energy_eV_per_atom": -1.719, "structure_is_by_analogy": true}, {"formula": "Np3S5", "space_group": "Pnma", "share_of_atoms": 0.031, "formation_energy_eV_per_atom": -2.07, "structure_is_from": "the Materials Project"}], "energy_above_that_mixture_meV_per_atom": 33}, "structure": {"cell": {"a": 10.447}, "sites": [["Rb", "8c", 0.25, 0.25, 0.25], ["Pa", "6b", 0, 0.5, 0.5], ["Np", "2a", 0, 0, 0], ["S", "12d", 0.25, 0, 0.5], ["S", "12e", 0.2489, 0, 0]], "relaxed_in": "r²SCAN+rVV10", "before_relaxation": {"source": "a calculated one from the Alexandria database", "space_group": "Im-3m", "cell": {"a": 10.516}, "sites": [["Rb", "8c", 0.25, 0.25, 0.25], ["Pa", "6b", 0, 0.5, 0.5], ["Np", "2a", 0, 0, 0], ["S", "12d", 0.25, 0, 0.5], ["S", "12e", 0.2488, 0, 0]]}}, "notes_on_the_results": {"notes": ["Through its 6 S, Pa shares corners with 4 Pa (Pa–S–Pa 180°) and 2 Np. Through its 6 S, Np shares corners with 6 Pa. That count leaves out Rb.", "The magnetic order is undecided, since the states that were compared may fill their orbitals differently.", "A distortion to a lower symmetry shifts atoms by up to 0.10 Å, which is averaged out in the structure that is given. Before that averaging, half of Np has 6 S (4 at 2.53 and 2 at 2.56 Å) and half has 6 S (2 at 2.65 and 4 at 2.66 Å)."]}, "run_times": {"relaxation_and_ground_state": ["The learned potential PET-OMat, first guess at the structure, which DFT may not use (20 atoms): 6 s on 4 vCPUs (AMD EPYC).", "r²SCAN+rVV10 single point, 10 runs (20 atoms): from 69 s (3×3×3 k-mesh, spin-polarised) to 2.9 min (3×3×3 k-mesh, spin-polarised, light settings) on 4 vCPUs (Intel Xeon), summing to 20 min.", "r²SCAN+rVV10 single point, 12 runs (spin-polarised): from 15 s (20 atoms, 4×4×4 k-mesh, light settings) to 9.8 min (40 atoms, 96 k-points) on 16 vCPUs, summing to 26 min.", "r²SCAN+rVV10 relaxation, 8 runs (spin-polarised): from 78 s (20 atoms, 4×4×4 k-mesh, 4 steps) to 20 min (40 atoms, 18 k-points, 8 steps) on 16 vCPUs (Intel Xeon), summing to 74 min.", "r²SCAN+rVV10 single point with band energies, 4 runs (40 atoms, spin-polarised): from 2.6 min (16 k-points, bands at 14 k-points) to 6.8 min (32 k-points, bands at 72 k-points) on 16 vCPUs (Intel Xeon), summing to 19 min.", "r²SCAN+rVV10+SOC single point with band energies (40 atoms, 16 k-points, bands at 14 k-points): 31 min on 16 vCPUs (Intel Xeon).", "Together these used 41 vCPU-hours."]}}